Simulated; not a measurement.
{"formula": "BiGaTeO6", "space_group": "P312", "property": "vacancy", "of": {"defect": "Te vacancy", "charge": 0}, "method": {"name": "r²SCAN supercell, relaxed in a fixed cell", "program": "dft", "known_error": "In 25 pure metals the vacancy's energy was 0.3 eV from the measured one on average and up to 1.1 eV off, and five vacancies other than O's in compounds with a gap were 0.2 to 1.1 eV too low; no alloy or metallic compound was checked, and of magnetic compounds only two oxides, whose O vacancies were 0.3 and 0.9 eV too high."}, "notes": ["It is in a supercell of 72 atoms that repeats every 10.0 Å.", "In the compound the chemical potential of Te is at most its element's, and wherever it is lower, the vacancy costs less by as much.", "Only the neutral defect was calculated, though in a crystal with a gap a charged one may cost less.", "The values leave out spin–orbit coupling.", "The remaining notes are on the crystal's structure and ground state.", "With spin–orbit coupling a gap in r²SCAN is usually too narrow, so it needn't be nearer the real one than the gap without."], "caution": "Some of these results are doubtful; see the notes after them.", "values": {"formation_energy_with_its_atom_put_in_its_element_eV": 9.77, "element_as": "trigonal Te (space group P3_121)", "change_of_net_moment_muB": 0.0}, "structure": {"cell": {"a": 5.163, "c": 5.01}, "sites": [["Bi", "1a", 0, 0, 0], ["Ga", "1d", "1/3", "2/3", 0.5], ["Te", "1f", "2/3", "1/3", 0.5], ["O", "6l", 0.3741, 0.0073, 0.2854]], "relaxed_in": "r²SCAN", "starting_structure": "a calculated one from the Open Quantum Materials Database"}, "ground_state": {"method": "r²SCAN", "program": "dft", "energy_above_hull_meV_per_atom": 0, "magnetic_order": "none"}, "notes_on_the_results": {"notes": ["With no atom moved, it would take 16.54 eV in a run without spin, and perhaps far less with spin.", "Relaxing moves the nearest atoms: 6 O by between 0.86 Å inwards and 0.33 Å outwards. That counts only the distance from the site, and the whole move is up to 1.86 Å. The distances that shorten by 0.4 Å or more, to under 3.6 Å, are 3 O–O from 2.80 to 1.43 Å, 2 Bi–Ga from 3.89 to 3.46 Å, 1 Ga–O from 3.67 to 2.62 Å, 1 Ga–O from 4.52 to 2.80 Å, 1 Bi–O from 4.71 to 3.27 Å, 1 Bi–O from 4.06 to 3.38 Å and 5 more, which may include new bonds.", "The crystal's gap in r²SCAN is 2.84 eV, and the vacancy leaves no level deep in it, and no free electrons or holes.", "One Ga lies 7.8 Å away, about as far as the supercell reaches, yet its bond to one O, which is 6.1 Å from the defect, goes from 1.98 to 2.13 Å. So the distortion may be that of the defect and its copies together, and a lone one's may differ. A learned potential (PET-OMat) gave DFT its first guess. It also pushed the atoms around this vacancy to look for other minima, and the lowest that it reached in that way led DFT to a higher form. Seven further starting structures for DFT had a new bond or two between the vacancy's anions, or one anion moved into the empty site. One of the first kind gave the lowest form. Also relaxed: the same site from a starting structure with an anion in the empty site, 0.19 eV higher (its largest move is O's 1.67 Å and its shortest new contact is O–O at 1.31 Å); the same site from a pushed guess, 0.23 eV higher (its largest move is O's 1.67 Å and its shortest new contact is O–O at 1.34 Å); the same site from a starting structure with bonded anions, 0.62 eV higher (its largest move is O's 2.09 Å and its shortest new contact is O–O at 1.33 Å); the same site from a starting structure with bonded anions, 1.04 eV higher; the same site from a starting structure with bonded anions, 1.10 eV higher; the same site from a starting structure with bonded anions, 1.16 eV higher; the same site from a starting structure with bonded anions, 1.67 eV higher; the same site from the undistorted crystal, 3.10 eV higher.", "The remaining notes are on the crystal's structure and ground state.", "Without spin–orbit coupling, a wide gap in r²SCAN of an oxide of Bi is typically within about 10% of the measured edge of absorption."]}, "run_times": {"this_property": ["The learned potential PET-OMat, relaxations of a supercell with a vacancy (71 atoms, 1 defect position): 60 s on 16 vCPUs (Intel Xeon).", "r²SCAN relaxation in a fixed cell, 14 runs (2×2×2 k-mesh): from 26 s (72 atoms, 6 steps) to 3.1 min (71 atoms, spin-polarised, 17 steps) on 16 vCPUs (AMD EPYC), summing to 19 min.", "r²SCAN single point, 24 runs (71 atoms): from 18 s to 2.0 min (both of those: 2×2×2 k-mesh, spin-polarised) on 16 vCPUs, summing to 21 min.", "r²SCAN single point, 2 runs: 11 s (9 atoms, 6×6×6 k-mesh) and 35 s (71 atoms, 2×2×2 k-mesh) on 4 vCPUs (AMD EPYC).", "Together these used 11 vCPU-hours.", "Its runs, timed or not, include those on the perfect crystal, but not any shared ones behind its element's energy."]}}